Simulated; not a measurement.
{"material": "amorphous Ge₂₆P₁₄Si₇Te₅₃", "nominal_atomic_percent": {"Ge": 26.0, "P": 14.0, "Si": 7.0, "Te": 53.0}, "how_its_cells_were_made": "A learned potential (a NEP) cooled 6 melts of about 100 atoms (starting temperature 1200 K) at 0.7 K/ps, under 0.3 GPa, and another, PET-MAD, annealed them. VASP, in r²SCAN+rVV10 without spin, then relaxed each glass's atoms and volume at 0 K. The melts were cooled under a load, which was chosen to bring six trial glasses near their measured densities. So fast a quench leaves more disorder than a real glass has, and the composition may really crystallise or unmix.", "cell": "Number 2 of 6. One cell's values scatter about the glass's.", "atoms_in_the_cell": {"Ge": 26, "P": 14, "Si": 7, "Te": 53}, "structure": {"method": "A learned potential's quench, last relaxed in r²SCAN+rVV10 by our DFT code.", "cubic_cell_side_angstrom": 14.564, "positions_angstrom": {"Ge": [[12.46, 13.54, 8.82], [7.28, 0.54, 9.76], [6.18, 14.14, 5.89], [8.94, 9.41, 4.09], [0.73, 12.99, 12.24], [1.89, 8.62, 13.3], [13.74, 5.99, 13.19], [9.95, 7.43, 7.36], [6.15, 11.31, 8.11], [2.9, 2.13, 11.73], [1.98, 1.53, 0.7], [14.01, 7.78, 1.63], [3.83, 3.05, 8.35], [4.22, 13.16, 12.85], [6.9, 10.07, 12.85], [12.35, 8.83, 4.79], [7.37, 13.81, 1.0], [6.38, 3.08, 2.64], [4.5, 9.41, 8.56], [5.05, 9.94, 4.25], [7.11, 5.42, 9.31], [2.26, 5.42, 0.47], [3.84, 13.21, 5.37], [1.79, 9.45, 5.95], [8.36, 8.8, 10.57], [13.57, 0.19, 12.55]], "P": [[9.53, 0.33, 4.62], [12.17, 2.31, 7.0], [8.69, 3.33, 3.71], [10.34, 1.33, 7.9], [8.68, 1.41, 6.45], [11.25, 13.69, 5.4], [10.51, 13.75, 7.48], [8.82, 3.55, 5.92], [4.67, 1.91, 6.35], [9.61, 13.16, 12.68], [10.51, 2.01, 3.53], [11.88, 5.04, 4.2], [6.54, 13.92, 11.81], [7.84, 12.13, 11.82]], "Si": [[12.95, 0.58, 5.75], [1.58, 6.02, 7.52], [8.02, 0.09, 13.37], [9.74, 5.39, 3.42], [11.03, 3.28, 5.33], [10.27, 5.86, 10.82], [10.11, 11.71, 14.38]], "Te": [[10.65, 10.06, 6.33], [5.84, 11.76, 0.25], [12.03, 14.5, 0.08], [2.76, 3.41, 2.32], [14.45, 13.67, 7.18], [11.06, 8.11, 10.06], [10.11, 5.55, 0.92], [13.98, 1.65, 3.75], [11.89, 4.45, 12.13], [4.28, 1.11, 14.03], [1.68, 6.05, 12.22], [3.59, 7.77, 5.01], [0.35, 10.95, 10.64], [1.3, 2.38, 9.02], [12.44, 6.52, 6.14], [7.18, 8.0, 8.28], [12.63, 11.78, 0.06], [5.24, 13.78, 8.51], [12.24, 11.42, 10.28], [6.28, 9.09, 2.03], [5.01, 5.54, 14.35], [8.16, 2.55, 12.87], [9.71, 4.62, 8.72], [4.16, 10.47, 10.98], [0.76, 8.36, 8.1], [3.94, 5.66, 8.45], [1.85, 12.19, 14.45], [6.0, 0.39, 2.92], [1.43, 5.65, 5.09], [9.41, 12.66, 2.08], [14.05, 5.05, 1.05], [5.49, 2.55, 10.39], [4.63, 7.95, 12.73], [6.0, 6.23, 2.29], [7.04, 11.47, 5.56], [2.77, 11.53, 7.25], [0.81, 14.13, 1.99], [9.34, 9.39, 13.9], [2.23, 7.93, 1.4], [7.98, 6.11, 11.86], [0.01, 10.11, 4.14], [2.56, 0.97, 5.3], [0.39, 2.34, 13.22], [14.51, 4.82, 9.01], [9.78, 2.77, 0.56], [8.28, 6.83, 4.9], [5.29, 3.9, 5.01], [8.51, 11.52, 9.46], [13.24, 8.49, 13.61], [11.1, 8.59, 2.51], [3.39, 11.76, 3.26], [12.33, 1.08, 10.42], [2.49, 14.19, 10.7]]}}, "density": {"method": "The volume that VASP's r²SCAN+rVV10 gave after the learned potential's quench.", "known_error": "It was about 4% under the measured density in 32 chalcogenide glasses and films.", "g_per_cm3": 4.99}, "thermal_conductivity": {"method": "Calculated by the harmonic theory of Allen and Feldman, in r²SCAN+rVV10 without spin, by our plane-wave PAW DFT code. That relaxed the cell's atoms again at its volume, to 0.003 eV/Å, and found its force constants by perturbation theory, at 300 eV and Γ. They were interpolated to 4×4×4 wavevectors. The long-ranged forces of the Born charges are left out in this cell, where the filled and empty levels at that k-point, which may be a defect's, lie within 0.5 eV, and the levels there are smeared by 0.05 eV. A mode's diffusivity sums its couplings to the others by the heat flux, and we gave that sum's delta function a Gaussian's standard deviation of 0.36 meV, which is four spacings of the lower half of the modes. The modes have Bose–Einstein statistics, and the structure is frozen at every temperature. Anharmonicity, the long free paths of sound waves, any electrons' heat and a film's interfaces are left out.", "known_error": "It usually reads low, and it failed its check on changes. For about 35 chalcogenide glasses and films at room temperature, it gave a median of about 0.75 of the measured value, and 0.6 to 1.15 for eight in ten. Most bulk selenides read about 0.7, as did Ge₂Sb₂Te₅, the best-measured film, while one laboratory's films and two Te-rich glasses mostly read high. It followed the changes among bulk Ge–Ga–Se glasses, but among like tellurides it did worse than assuming none. Other temperatures are unchecked, and many such glasses soften or crystallise below 600 K.", "at_300_k_w_per_m_k": 0.128, "along_x_y_and_z_at_300_k_w_per_m_k": [0.124, 0.125, 0.134], "by_temperature_w_per_m_k": {"100 K": 0.119, "150 K": 0.124, "200 K": 0.126, "250 K": 0.127, "300 K": 0.128, "400 K": 0.128, "500 K": 0.128, "600 K": 0.129}}, "run_times": ["r²SCAN+rVV10 relaxation, perturbation theory and Allen–Feldman sums in our DFT code (100 atoms): 960 s on 16 vCPUs (AMD EPYC)."]}